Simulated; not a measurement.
{"material": "P4₂/mnm CoGa₃(100) on I-4 Ni₃P(110)", "family": "joints between two conductors", "design": {"substrate": "Ni3P", "film": "CoGa3", "fit": 1}, "method": "One abrupt interface between two stoichiometric slabs in vacuum, at 0 K, with the film strained to the substrate. Indices are on the axes of each space group's standard setting. Each crystal was relaxed beforehand in r²SCAN+rVV10 in VASP. The learned potential PET-MAD ranked its faces and endings, and with D3 chose the arrangement, and but for magnetic metals and some other magnets set the film's thinning and inner displacements and each slab's far face, which DFT holds as they are. r²SCAN+rVV10 in our DFT code (PAW, 480 eV, dipole correction) relaxed up to 6 Å on each side of the interface, and the same atoms of each slab alone, for up to three pairs of endings. The values are those of the pair with the highest work of separation less the cost of its two cuts, which is the potential's less what the bare slabs gain in DFT.", "check_against_measurements": {"summary": "The works were compared with published values for 30 pairs. The 6 pairs of solid elements, whose values rest on estimated surface energies, were 0.27 J/m² off (root mean square), but the 24 of a metal on a carbide, nitride or boride, mostly measured as liquid drops and then raised by 28% (the median by which the solid metals' calculated surface energies exceed their liquids' measured surface tensions), were 1.3 J/m² too high on average, and their differences hardly beat predicting none (1.15 against 1.26 J/m²). The work functions of 41 faces, nearly all of elements, were 0.31 eV off, and 0.11 eV too low on average. Works between other compounds, and the distance, are unchecked. About a fifth of the library was added after this comparison: most of its magnets, ordered alloys and semimetals, every crystal of over 24 atoms, and those with Pr, Nd or a noble gas.", "properties": {"work of separation": {"bar": "missed, with an error in a change of 1.18 J/m², against a bar of 0.45 and 1.44 for predicting no change", "least_change_taken_as_resolved": "1.45 J/m²"}, "contact potential": {"bar": "missed, with an error in a change of 0.41 eV, against a bar of 0.30 and 0.82 for predicting no change", "least_change_taken_as_resolved": "0.45 eV"}}}, "warnings": ["Nothing tests how far the two crystals would react in time, or whether this interface could be grown. Other faces, endings or oxygen contents can give very different values."], "caution": "Some of these results are doubtful; see the notes after them.", "substrate": {"formula": "Ni3P", "space_group": "I-4", "lattice_lengths_A": [8.844, 8.844, 4.317], "face": "(110)", "cells_in_the_ending": 1, "outer_planes_before_relaxing": "Ni₂, NiP at 0.4 Å, P at 1.0 Å, Ni at 1.3 Å", "on_the_relaxed_bare_face": "each element's outermost atom lies at a depth of 0.0 Å for Ni and 0.1 Å for P", "bare_work_function_eV": 4.89}, "film": {"formula": "CoGa3", "space_group": "P4_2/mnm", "lattice_lengths_A": [6.161, 6.161, 6.355], "face": "(100)", "cells_in_the_ending": 1, "outer_planes_before_relaxing": "Ga₂, CoGa₂ at 0.9 Å, CoGa₂ at 2.1 Å", "on_the_relaxed_bare_face": "each element's outermost atom lies at a depth of 0.0 Å for Ga and 1.5 Å for Co", "note": "The lattice lengths are the unstrained crystal's, and the bare levels the strained film's.", "bare_work_function_eV": 4.34}, "fit": "2 cells of CoGa₃(100) on 3 of Ni₃P(110), with [011] along [1-13], in 81.0 Å² and 160 atoms; the film is strained by +1.9% and +1.5% in the plane and −1.1% along its normal", "values": {"work_of_separation_J_per_m2": 2.6, "shortest_distance_across_A": 2.31, "contact_potential_eV": -0.54}, "standard_errors": {}, "definitions": {"work_of_separation_J_per_m2": "The energy to part the interface into two relaxed slabs, with the film still strained.", "shortest_distance_across_A": "The shortest distance between an atom of the substrate and one of the film.", "contact_potential_eV": "The film's work function less the substrate's, on the bare faces that join."}, "search": ["the learned potential PET-MAD, with D3's dispersion, relaxed 96 placings of 3 pairs of endings, and has a work of separation of 2.79 J/m² for this one", "Ni₃P ends, before relaxing and in one cell of its face, in Ni₂, NiP at 0.4 Å, P at 1.0 Å, Ni at 1.3 Å", "CoGa₃ ends, before relaxing and in one cell of its face, in Ga₂, CoGa₂ at 0.9 Å, CoGa₂ at 2.1 Å"], "other_endings": ["in the same DFT with CoGa₃ ending in Ga, CoGa₂ at 0.9 Å, CoGa₂ at 2.1 Å (the cut goes through a plane of Ga₂, and leaves it partly filled, with Ga), which ranks 0.08 J/m² behind: contact potential −0.55 eV and work of separation 2.57 J/m², with a bare work function of 4.33 eV for CoGa₃ and Co–P nearest across (its joined cell's furthest atom, of Ga, moved 1.32 Å; less sure, for a rearranged joined cell and a rearranged bare slab)", "in the same DFT with CoGa₃ ending in CoGa₂, CoGa₂ at 1.2 Å, Ga₂ at 2.1 Å, which ranks 0.13 J/m² behind: contact potential −0.69 eV and work of separation 2.50 J/m², with a bare work function of 4.20 eV for CoGa₃ and Co–P nearest across (its joined cell's furthest atom, of Ga, moved 0.59 Å)"], "bonding": "shortest distance across 2.31 Å (Co–P, the film's atom first); contacts within 1.17 times their covalent radii and 0.7 Å of both atoms' shortest: Co–P 1.2 per nm² at 2.31 Å, Ga–Ni 33.3 per nm² at 2.33–2.83 Å, Co–Ni 3.7 per nm² at 2.48–2.62 Å, Ga–P 1.2 per nm² at 2.68 Å", "structure": {"cell_A": [[6.475, 6.254, 0.0], [-6.475, 6.254, 0.0], [0.0, 0.0, 38.4]], "symbols": "Ni Ni P Ni P Ni Ni Ni Ni Ni Ni P Ni P Ni Ni Ni Ni P Ni P Ni Ni Ni Ni Ni Ni P Ni P Ni Ni Ni Ni P Ni P Ni Ni Ni Ni Ni Ni P Ni P Ni Ni Ni Ni P Ni P Ni Ni Ni Ni Ni Ni P Ni P Ni Ni Ni Ni P Ni P Ni Ni Ni Ni Ni Ni P Ni P Ni Ni Ni Ni P Ni P Ni Ni Ni Ni Ni Ni P Ni P Ni Ni Ga Ga Co Co Ga Ga Ga Ga Ga Ga Co Co Ga Ga Ga Ga Ga Ga Co Co Ga Ga Ga Ga Ga Ga Co Co Ga Ga Ga Ga Ga Ga Co Co Ga Ga Ga Ga Ga Ga Co Co Ga Ga Ga Ga Ga Ga Co Co Ga Ga Ga Ga Ga Ga Co Co Ga Ga Ga Ga", "substrate_atoms": 96, "positions_from_the_learned_potential_A": [[-5.28, 5.36, 7.57], [2.18, 9.21, 7.61], [-3.13, 4.74, 7.74], [1.1, 6.92, 7.85], [-1.04, 7.45, 8.16], [0.1, 9.29, 8.64], [0.01, 11.84, 9.64], [-4.33, 4.32, 9.7], [2.15, 8.19, 10.0], [-0.01, 6.96, 10.13], [0.04, 9.59, 11.03], [-3.32, 5.22, 11.36], [-5.48, 5.62, 11.94], [-1.0, 7.9, 11.89], [2.14, 9.71, 12.26], [1.18, 7.3, 12.32], [-3.15, 5.23, 13.63], [-0.03, 9.08, 13.62], [1.17, 10.88, 14.01], [-1.22, 6.92, 14.02], [0.98, 7.31, 14.55], [2.18, 9.18, 14.88], [-4.31, 5.59, 15.81], [-0.05, 10.58, 15.86], [-0.11, 8.22, 16.2], [2.12, 6.94, 16.33], [2.13, 9.66, 17.24], [0.91, 11.5, 17.58], [-3.49, 5.59, 18.45], [1.03, 7.94, 18.02], [0.19, 9.82, 18.88], [-1.05, 7.3, 18.69], [3.35, 5.36, 7.57], [-2.14, 9.21, 7.61], [-0.97, 10.99, 7.74], [-3.21, 6.92, 7.85], [1.12, 1.2, 8.16], [2.26, 3.03, 8.64], [2.17, 5.59, 9.64], [4.3, 4.32, 9.7], [-2.17, 8.19, 10.0], [-4.33, 6.96, 10.13], [2.2, 3.34, 11.03], [5.31, 5.22, 11.36], [3.16, 5.62, 11.94], [1.16, 1.64, 11.89], [-2.18, 9.71, 12.26], [-3.14, 7.3, 12.32], [-0.98, 11.47, 13.61], [2.15, 2.82, 13.64], [3.33, 4.62, 14.0], [-5.48, 6.91, 13.99], [-3.34, 7.32, 14.63], [-2.14, 9.18, 14.94], [4.32, 5.59, 15.77], [2.14, 4.33, 15.86], [-4.35, 8.25, 16.33], [-2.19, 6.93, 16.49], [-2.05, 9.58, 17.35], [3.16, 5.19, 17.59], [5.31, 5.7, 18.21], [-3.25, 7.83, 18.2], [2.26, 3.46, 18.67], [1.01, 1.09, 18.63], [-0.96, 5.36, 7.57], [0.02, 2.96, 7.61], [1.19, 4.74, 7.74], [5.42, 6.92, 7.85], [3.28, 7.45, 8.16], [-2.06, 3.03, 8.64], [-2.15, 5.59, 9.64], [-0.02, 4.32, 9.7], [-0.01, 1.93, 10.0], [4.3, 6.96, 10.13], [-2.12, 3.34, 11.03], [0.99, 5.22, 11.36], [-1.16, 5.62, 11.94], [3.32, 7.9, 11.89], [-0.02, 3.45, 12.26], [-0.98, 1.04, 12.32], [1.18, 5.21, 13.61], [-2.17, 2.83, 13.62], [-0.99, 4.63, 14.0], [3.14, 6.92, 13.98], [5.32, 7.31, 14.55], [0.04, 2.92, 14.89], [0.02, 5.59, 15.76], [-2.18, 4.36, 15.86], [4.22, 8.23, 16.16], [0.02, 0.72, 16.35], [0.13, 3.42, 17.26], [-1.12, 5.31, 17.59], [1.07, 5.74, 18.28], [-1.07, 1.66, 17.99], [-2.09, 3.52, 18.34], [3.3, 7.3, 18.43], [-2.06, 7.4, 30.83], [1.2, 7.4, 30.83], [2.8, 5.73, 30.74], [-0.43, 8.61, 29.66], [1.1, 10.46, 30.08], [-1.97, 10.46, 30.08], [-0.43, 6.42, 28.75], [-3.68, 6.43, 28.68], [-2.01, 8.7, 27.85], [1.15, 8.71, 27.85], [-0.43, 10.57, 27.82], [-3.67, 7.48, 26.64], [-5.24, 5.51, 26.63], [4.35, 5.49, 26.66], [2.81, 3.37, 25.72], [-0.43, 9.62, 25.72], [-2.18, 7.45, 24.77], [1.21, 7.5, 24.85], [2.82, 5.51, 24.84], [-0.49, 8.67, 23.64], [1.04, 10.6, 23.58], [4.49, 4.37, 23.59], [-0.41, 6.43, 22.95], [-3.68, 6.31, 22.52], [-2.06, 8.51, 21.89], [0.92, 8.74, 21.63], [-0.53, 10.66, 21.64], [-3.57, 7.39, 20.4], [-5.41, 5.63, 20.32], [4.6, 6.13, 20.46], [2.19, 4.85, 20.64], [-1.99, 9.75, 19.75], [4.41, 7.4, 30.83], [-5.28, 7.4, 30.83], [-3.67, 5.73, 30.74], [-0.43, 2.35, 29.66], [1.1, 4.2, 30.08], [-1.97, 4.21, 30.08], [6.05, 6.42, 28.75], [2.79, 6.43, 28.68], [-2.01, 2.45, 27.85], [1.15, 2.46, 27.85], [-0.43, 4.31, 27.82], [2.81, 7.48, 26.64], [1.23, 5.51, 26.63], [-2.12, 5.49, 26.66], [2.81, 9.62, 25.72], [-0.43, 3.36, 25.72], [4.42, 7.45, 24.83], [-5.2, 7.44, 24.75], [-3.69, 5.48, 24.71], [-0.38, 2.39, 23.61], [1.21, 4.27, 23.6], [-1.98, 4.28, 23.6], [6.06, 6.52, 22.66], [2.78, 6.53, 22.84], [-1.94, 2.43, 21.64], [1.27, 2.36, 21.73], [-0.39, 4.36, 21.78], [2.68, 7.4, 20.84], [0.32, 6.5, 20.46], [-2.1, 5.36, 20.43], [2.52, 9.45, 19.68], [0.04, 3.43, 19.64]], "relaxed_positions_A": [[-5.28, 5.36, 7.57], [2.18, 9.21, 7.61], [-3.13, 4.74, 7.74], [1.1, 6.92, 7.85], [-1.04, 7.45, 8.16], [0.1, 9.29, 8.64], [0.01, 11.84, 9.64], [-4.33, 4.32, 9.7], [2.15, 8.19, 10.0], [-0.01, 6.96, 10.13], [0.04, 9.59, 11.03], [-3.32, 5.22, 11.36], [-5.48, 5.62, 11.94], [-1.0, 7.9, 11.89], [2.14, 9.71, 12.26], [1.18, 7.3, 12.32], [-3.16, 5.24, 13.64], [-0.03, 9.08, 13.64], [1.16, 10.89, 14.03], [-1.21, 6.92, 14.03], [0.99, 7.32, 14.55], [2.19, 9.18, 14.9], [-4.31, 5.59, 15.82], [-0.05, 10.59, 15.88], [-0.12, 8.22, 16.2], [2.11, 6.95, 16.36], [2.13, 9.67, 17.26], [0.93, 11.52, 17.59], [-3.48, 5.6, 18.48], [0.99, 7.94, 18.03], [0.2, 9.84, 18.9], [-1.11, 7.28, 18.75], [3.35, 5.36, 7.57], [-2.14, 9.21, 7.61], [-0.97, 10.99, 7.74], [-3.21, 6.92, 7.85], [1.12, 1.2, 8.16], [2.26, 3.03, 8.64], [2.17, 5.59, 9.64], [4.3, 4.32, 9.7], [-2.17, 8.19, 10.0], [-4.33, 6.96, 10.13], [2.2, 3.34, 11.03], [5.31, 5.22, 11.36], [3.16, 5.62, 11.94], [1.16, 1.64, 11.89], [-2.18, 9.71, 12.26], [-3.14, 7.3, 12.32], [-0.98, 11.48, 13.62], [2.16, 2.82, 13.65], [3.33, 4.63, 14.02], [-5.47, 6.91, 14.0], [-3.32, 7.33, 14.63], [-2.13, 9.2, 14.95], [4.32, 5.6, 15.79], [2.15, 4.34, 15.89], [-4.36, 8.24, 16.33], [-2.19, 6.95, 16.51], [-2.05, 9.6, 17.38], [3.17, 5.23, 17.61], [5.31, 5.72, 18.27], [-3.26, 7.84, 18.21], [2.26, 3.49, 18.67], [1.01, 1.09, 18.66], [-0.96, 5.36, 7.57], [0.02, 2.96, 7.61], [1.19, 4.74, 7.74], [5.42, 6.92, 7.85], [3.28, 7.45, 8.16], [-2.06, 3.03, 8.64], [-2.15, 5.59, 9.64], [-0.02, 4.32, 9.7], [-0.01, 1.93, 10.0], [4.3, 6.96, 10.13], [-2.12, 3.34, 11.03], [0.99, 5.22, 11.36], [-1.16, 5.62, 11.94], [3.32, 7.9, 11.89], [-0.02, 3.45, 12.26], [-0.98, 1.04, 12.32], [1.18, 5.21, 13.62], [-2.17, 2.83, 13.63], [-1.0, 4.63, 14.01], [3.15, 6.92, 14.0], [5.34, 7.32, 14.56], [0.05, 2.94, 14.9], [0.02, 5.59, 15.76], [-2.19, 4.36, 15.87], [4.22, 8.23, 16.18], [0.03, 0.74, 16.37], [0.13, 3.43, 17.25], [-1.12, 5.33, 17.59], [1.05, 5.74, 18.31], [-1.07, 1.67, 18.01], [-2.1, 3.53, 18.33], [3.29, 7.33, 18.44], [-2.04, 7.36, 30.89], [1.22, 7.37, 30.89], [2.83, 5.7, 30.8], [-0.41, 8.58, 29.72], [1.12, 10.43, 30.14], [-1.95, 10.43, 30.14], [-0.41, 6.39, 28.81], [-3.66, 6.4, 28.74], [-1.99, 8.67, 27.91], [1.17, 8.68, 27.91], [-0.41, 10.54, 27.88], [-3.65, 7.45, 26.7], [-5.22, 5.48, 26.69], [4.38, 5.46, 26.72], [2.83, 3.34, 25.78], [-0.41, 9.59, 25.78], [-2.16, 7.41, 24.82], [1.22, 7.46, 24.92], [2.84, 5.48, 24.87], [-0.47, 8.64, 23.69], [1.04, 10.58, 23.63], [4.5, 4.33, 23.63], [-0.37, 6.37, 23.04], [-3.66, 6.3, 22.56], [-2.0, 8.45, 21.9], [0.97, 8.74, 21.7], [-0.53, 10.64, 21.67], [-3.55, 7.33, 20.44], [-5.36, 5.6, 20.38], [4.62, 6.12, 20.53], [2.19, 4.88, 20.66], [-2.01, 9.75, 19.79], [4.44, 7.36, 30.89], [-5.26, 7.37, 30.89], [-3.65, 5.7, 30.8], [-0.41, 2.32, 29.72], [1.12, 4.17, 30.14], [-1.95, 4.18, 30.14], [6.07, 6.39, 28.81], [2.82, 6.4, 28.74], [-1.99, 2.42, 27.91], [1.17, 2.43, 27.91], [-0.41, 4.28, 27.88], [2.83, 7.45, 26.7], [1.25, 5.48, 26.69], [-2.1, 5.46, 26.72], [2.83, 9.59, 25.78], [-0.41, 3.33, 25.78], [4.46, 7.42, 24.89], [-5.17, 7.42, 24.79], [-3.68, 5.46, 24.76], [-0.36, 2.37, 23.66], [1.29, 4.19, 23.59], [-1.94, 4.27, 23.67], [6.06, 6.48, 22.74], [2.78, 6.57, 22.88], [-1.95, 2.43, 21.71], [1.2, 2.29, 21.65], [-0.36, 4.33, 21.8], [2.7, 7.41, 20.86], [0.32, 6.52, 20.52], [-2.1, 5.34, 20.48], [2.52, 9.46, 19.7], [0.02, 3.5, 19.62]], "largest_force_eV_per_A": 0.026}, "notes_on_the_results": {"warnings": ["The joined cell has rearranged, moving an atom of Ga in CoGa₃ by 1.9 Å, and another search could end elsewhere.", "Alone, the slab of CoGa₃ has rearranged, moving an atom of Ga by 2.8 Å. Its bare levels are that slab's, and the work is measured against it."]}, "run_times": ["structure search with the learned potential PET-MAD and D3 (160 atoms): 727 s on 16 vCPUs (AMD EPYC).", "r²SCAN+rVV10 relaxation of a slab in our DFT code, 7 runs (64 to 160 atoms): 79 to 1,195 s each on 16 vCPUs (Intel Xeon).", "r²SCAN+rVV10 single point of a slab in our DFT code, 7 runs (64 to 160 atoms): 73 to 799 s each on 16 vCPUs (Intel Xeon)."]}